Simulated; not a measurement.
{"formula": "C15H15NO2", "space_group": "P-1", "property": "band gap under pressure", "method": {"name": "r²SCAN+rVV10, from cells of slightly less and more volume with the shape and atoms relaxed, at 0 K", "program": "dft", "known_error": "In our tests of r²SCAN on nine mostly stiff crystals without moments, the gap's dE/d ln V was on average 1.0 eV from the measured one and its dE/dP 7 meV per GPa, though a soft crystal's error per GPa can be many times that."}, "notes": ["Its molecules, chains or layers are only weakly bound to one another, so the modulus, and any slope per GPa, is rough."], "caution": "Some of these results are doubtful; see the notes after them.", "structure": {"cell": {"a": 7.467, "b": 8.308, "c": 10.453, "alpha": 80.01, "beta": 75.6, "gamma": 63.94}, "sites": [["C", "2i", 0.1179, 0.1302, 0.1839], ["C", "2i", 0.185, 0.9317, 0.2134], ["C", "2i", 0.1913, 0.8251, 0.1218], ["C", "2i", 0.2103, 0.209, 0.5897], ["C", "2i", 0.211, 0.3192, 0.6811], ["C", "2i", 0.2409, 0.8475, 0.3348], ["C", "2i", 0.243, 0.5309, 0.05], ["C", "2i", 0.2458, 0.6411, 0.148], ["C", "2i", 0.2857, 0.2441, 0.7953], ["C", "2i", 0.2866, 0.0184, 0.6259], ["C", "2i", 0.2965, 0.5623, 0.2706], ["C", "2i", 0.2963, 0.6634, 0.3626], ["C", "2i", 0.2967, 0.8999, 0.541], ["C", "2i", 0.3555, 0.9471, 0.747], ["C", "2i", 0.3561, 0.058, 0.8294], ["H", "2i", 0.0256, 0.7938, 0.7514], ["H", "2i", 0.0574, 0.5389, 0.5851], ["H", "2i", 0.0964, 0.1688, 0.0819], ["H", "2i", 0.1043, 0.5077, 0.0777], ["H", "2i", 0.1502, 0.8888, 0.0273], ["H", "2i", 0.1863, 0.0922, 0.4073], ["H", "2i", 0.2284, 0.1753, 0.1984], ["H", "2i", 0.2482, 0.5973, 0.9502], ["H", "2i", 0.2891, 0.3321, 0.8592], ["H", "2i", 0.3285, 0.4216, 0.2971], ["H", "2i", 0.3322, 0.5987, 0.4578], ["H", "2i", 0.3558, 0.7569, 0.5705], ["H", "2i", 0.3719, 0.3992, 0.0465], ["H", "2i", 0.4071, 0.8037, 0.7725], ["H", "2i", 0.4109, 0.0036, 0.9212], ["O", "2i", 0.1415, 0.4985, 0.6532], ["O", "2i", 0.1466, 0.2788, 0.4814], ["N", "2i", 0.2375, 0.9541, 0.4263]], "relaxed_in": "r²SCAN+rVV10", "starting_structure": "a measured one from the Crystallography Open Database"}, "values": {"gap_slope_with_pressure_meV_per_GPa": -7.2, "gap_slope_with_log_volume_eV": 0.09, "least_direct_gap_slope_with_log_volume_eV": 0.08, "hydrostatic_bulk_modulus_GPa": 12.5}, "ground_state": {"method": "r²SCAN+rVV10", "program": "dft", "energy_above_hull_meV_per_atom": 159, "band_gap_eV": 1.71, "magnetic_order": "none"}, "notes_on_the_results": {"notes": ["With 2% less and more volume (steps of 0.02 in ln V), and the shape and atoms relaxed, the pressure changes by +0.27 and −0.23 GPa, which is a bulk modulus of 12.5 GPa. Each 1% of volume changes a by 0.50%, b by 0.22% and c by 0.24%, and the angles too.", "The r²SCAN+rVV10 gap changes by −1 meV when squeezed and by +2 meV when stretched, so dE/d ln V is 0.09 eV and dE/dP is −7.2 meV per GPa.", "The least direct gap changes by −1 meV when squeezed and by +2 meV when stretched, so its dE/d ln V is 0.08 eV and its dE/dP is −6.2 meV per GPa.", "A slope of under 1 eV in the volume is within the method's error, so even its sign is unsure.", "The remaining notes are on the crystal's structure and ground state.", "In our tests on crystals of molecules, so narrow a gap in r²SCAN+rVV10 was typically 25 to 40% narrower than HSE06's, which may itself be too narrow."]}, "run_times": {"this_property": ["r²SCAN+rVV10 relaxation in a fixed cell, 11 runs (66 atoms, 75 k-points): from 25 s (1 step) to 2.8 min (10 steps) on 16 vCPUs (Intel Xeon), summing to 20 min.", "r²SCAN+rVV10 single point with band energies, 3 runs (66 atoms, 18 k-points, bands at 55 k-points): 26 to 34 s each on 16 vCPUs (Intel Xeon), summing to 88 s.", "Together these used 5.8 vCPU-hours."]}}